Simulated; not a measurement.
{"title": "SnH₂* → Sn* + H₂(g), bridging neighbouring atoms of two dimers in one row (Ge and Ge) on otherwise H-covered Ge(001)-2×1", "sort": "elimination from an adsorbed fragment", "process": "epitaxy on Ge from the vapour, or its doping, pretreatment or contamination", "equation": "SnH₂* → Sn* + H₂(g)", "surface": "H-covered Ge(001)-2×1: rows of dimers, eight to a cell. Each dangling bond bears H, except at the reacting site. The site is neighbouring atoms of two dimers in one row (Ge and Ge), which the group bridges. In the equation, * marks a group on the surface.", "series": [{"series": "elimination from an adsorbed fragment, as the reaction changes (crystal: Ge; face: (001)-2×1; cover of the other sites: H; bridging neighbouring atoms of two dimers in one row (Ge and Ge))", "what_changes": "the reaction", "here": "SnH₂* → Sn* + H₂(g)"}, {"series": "elimination from an adsorbed fragment, as the crystal changes (reaction: SnH₂* → Sn* + H₂(g); face: (001)-2×1; cover of the other sites: H; site: neighbouring atoms of two dimers in one row, bridged)", "what_changes": "the crystal", "here": "Ge, bridging neighbouring atoms of two dimers in one row (Ge and Ge)"}, {"series": "elimination from an adsorbed fragment, as the site changes (reaction: SnH₂* → Sn* + H₂(g); crystal: Ge; face: (001)-2×1; cover of the other sites: H)", "what_changes": "the site", "here": "bridging neighbouring atoms of two dimers in one row (Ge and Ge)"}, {"series": "elimination from an adsorbed fragment, as the cover of the other sites changes (reaction: SnH₂* → Sn* + H₂(g); crystal: Ge; face: (001)-2×1; bridging neighbouring atoms of two dimers in one row (Ge and Ge))", "what_changes": "the cover of the other sites", "here": "H"}], "method": {"slab": "The slab has 7 atomic layers, and was built at the bulk's r²SCAN+rVV10 lattice constants. Its lowest two layers are held, as is the underside's ending of H. The top's reconstruction and cover were chosen, and weren't tested against others. For this record DFT relaxed all but the 64 held atoms of the slab's 161 (SnGe₁₁₂H₄₈), in a periodic cell of 16.00 by 16.00 Å at 90° (2.56 nm²) that is 25 Å high.", "dft": "Plane-wave PAW DFT in our DFT code, with a cutoff of 510 eV (around which the plane waves fade out), the single k-point (0.25, 0.25), Gaussian smearing of 0.02 eV and a dipole correction. Each gas is one molecule in a box, at the same cutoff. Structures were converged on r²SCAN+rVV10's own forces, to 0.03 eV/Å unless a doubt says otherwise, by our optimiser, in which a learned potential only chooses the next point. Each energy is then a single point with a search for lower electronic states, magnetic ones included. The values in HSE06-D3(BJ), rev-vdW-DF2 and RPBE are such single points on r²SCAN+rVV10's structures, and not those methods' own minima or saddles. RPBE has no dispersion term, so can put a state that dispersion binds, as it does a large adsorbed molecule, far too high.", "search": "Paths were searched with the potential PET-MAD (PET-MAD-S 1.6, learned from r²SCAN without spin), with D3(BJ) added. From 2 choices of reacting atoms it relaxed 112 poses with the bonds half made, tried to climb from 19 of them to saddles, and drove the bonds from 10 other starts, and found 11 paths, repeats included. One of the lowest paths was then tried in DFT. Each saddle has a negative curvature in DFT, and was followed down on both sides. A lower path, or another reaction altogether, may exist.", "clusters": "A value “on a cluster” is the slab's in HSE06-D3(BJ), plus the named method's less HSE06-D3(BJ)'s on H12Ge5Sn, which is cut from each structure around the reacting atoms, with H on its 10 cut bonds. A gas is its own cluster. Those runs are our DFT code's, all-electron and scalar-relativistic, with the functionals in x2c-TZVPPall with added diffuse functions, and with no counterpoise correction. CCSD(T) is on restricted Hartree–Fock orbitals, with a frozen core and frozen natural orbitals, in x2c-TZVPPall, and MP2 adds the step to x2c-QZVPPall with diffuse functions, without extrapolating. Whatever the cluster leaves out, such as most of a molecule's binding by dispersion, stays the hybrid's. As a test of the cut, the change from r²SCAN+rVV10 to HSE06-D3(BJ) in the barrier differs by 0.02 eV between cluster and slab, or 1% of that value.", "zero_point_terms": "They are harmonic, from the vibrations of 5 atoms at and around the reacting bonds, with all the others held. Each is for r²SCAN+rVV10's own states, and needn't suit a method whose value is between others.", "warnings": "The optimiser's points go through the program's interface for dynamics, which can warn of a trajectory's energy whenever the search jumps to an unrelated structure. A real change of electronic state at a given structure shows against its single point, and is then listed as a doubt."}, "known_errors": ["This sort of step hasn't been checked against measurements. Where 17 of our saddles' energies from the gas were set against experiments, mostly for small molecules on silicon and metals, r²SCAN+rVV10 was off by 0.38 eV on average (70% of their mean size), and too low in 16. On the same structures the error was 0.30 eV (55%) in rev-vdW-DF2, 0.28 eV (51%) in RPBE.", "In 94 random steps of this kind, a second search with two to four times the tries found a path more than 0.1 eV lower, or one with no barrier, in 6, where barriers averaged 1.0 eV. Six slower ones hadn't ended, and neither search can find a mechanism that wasn't among its routes.", "On our structures, mostly of non-metals, VASP's single points repeated 133 of r²SCAN+rVV10's barriers to 0.008 eV on average (1% of their mean size), and 159 reaction energies to 0.012 eV (1%). A finer k-mesh moved such values by under 0.01 eV on average (under 1%), and by 0.17 eV at most.", "Energies are electronic ones, extrapolated to no smearing, with no zero-point, thermal or entropy terms and no spin–orbit coupling. They hold for this slab and coverage, and the slab's size wasn't varied for this case."], "doubts": ["Some of these results are doubtful; see the notes after them."], "reacting_bonds": {"site_and_mechanism": "the group's H leaves with one of its own H atoms", "bonds_to_form": ["H161–H160"], "bonds_to_break": ["Sn159–H161", "Sn159–H160"]}, "outcome": "One saddle was found on the path.", "values": [{"quantity": "barrier", "definition": "The energy of the saddle less that of the surface before the step.", "eV": {"r²SCAN+rVV10": 1.56, "CCSD(T) on a cluster": 1.7, "HSE06-D3(BJ)": 1.67, "rev-vdW-DF2": 1.39, "RPBE": 1.48, "ωB97M-V on a cluster": 1.85}, "agreement": "The slab's 3 methods with dispersion span 0.28 eV, or 18% of r²SCAN+rVV10's value.", "zero_point_term_to_add_eV": {"r²SCAN+rVV10": -0.09}}, {"quantity": "reverse barrier", "definition": "The energy of the saddle less that of the path's end.", "eV": {"r²SCAN+rVV10": 1.15, "CCSD(T) on a cluster": 1.41, "HSE06-D3(BJ)": 1.3, "rev-vdW-DF2": 1.22, "RPBE": 1.27, "ωB97M-V on a cluster": 1.45}, "agreement": "The slab's 3 methods with dispersion span 0.15 eV, or 13% of r²SCAN+rVV10's value.", "zero_point_term_to_add_eV": {"r²SCAN+rVV10": -0.09}}, {"quantity": "reaction energy", "definition": "The energy of the products apart less that of the surface before the step. It's negative where the step releases energy. The surface after was relaxed from this path's end, and may not be in its lowest form.", "eV": {"r²SCAN+rVV10": 0.05, "CCSD(T) on a cluster": -0.05, "HSE06-D3(BJ)": 0.07, "rev-vdW-DF2": -0.18, "RPBE": -0.19, "ωB97M-V on a cluster": 0.15}, "agreement": "The slab's 3 methods with dispersion disagree on the sign, and span 0.25 eV. RPBE, without dispersion, has the opposite sign to r²SCAN+rVV10. CCSD(T) on a cluster has the opposite sign to r²SCAN+rVV10.", "zero_point_term_to_add_eV": {"r²SCAN+rVV10": -0.07}}, {"quantity": "reaction energy before anything leaves", "definition": "The energy of the path's end less that of the surface before the step.", "eV": {"r²SCAN+rVV10": 0.41, "CCSD(T) on a cluster": 0.29, "HSE06-D3(BJ)": 0.37, "rev-vdW-DF2": 0.16, "RPBE": 0.21, "ωB97M-V on a cluster": 0.41}, "agreement": "The slab's 3 methods with dispersion agree on the sign, and span 0.25 eV, or 61% of r²SCAN+rVV10's value. RPBE, without dispersion, has the same sign as r²SCAN+rVV10.", "zero_point_term_to_add_eV": {"r²SCAN+rVV10": 0.0}}, {"quantity": "desorption energy of what leaves", "definition": "The energy of the products apart less that of the path's end. It includes the surface's relaxation afterwards, and no barrier to it was searched for.", "eV": {"r²SCAN+rVV10": -0.36, "CCSD(T) on a cluster": -0.34, "HSE06-D3(BJ)": -0.3, "rev-vdW-DF2": -0.35, "RPBE": -0.4, "ωB97M-V on a cluster": -0.25}, "agreement": "The slab's 3 methods with dispersion agree on the sign, and span 0.06 eV, or 17% of r²SCAN+rVV10's value. RPBE, without dispersion, has the same sign as r²SCAN+rVV10.", "zero_point_term_to_add_eV": {"r²SCAN+rVV10": -0.07}}], "rate_constants": {"about": "log₁₀ of rates in s⁻¹ over one saddle at one site, by harmonic transition-state theory. Each takes its method's energies, and r²SCAN+rVV10's quantum vibrations of the atoms that the zero-point terms cover, with those under 50 cm⁻¹ raised to that. The spread is that of the methods with dispersion. It isn't the whole error, since tunnelling, other paths, anharmonic motion and the other atoms' entropy are left out. None is given where a barrier is too low for the theory, or from a molecule that the method binds by under 3kT. They haven't been checked against measurements, and aren't rates of growth or etching.", "tables": [{"of": "From the surface before the step over the saddle.", "rates": [{"celsius": 300, "log10_per_second": {"r²SCAN+rVV10": 0.3, "CCSD(T) on a cluster": -0.9, "HSE06-D3(BJ)": -0.7, "rev-vdW-DF2": 1.8, "RPBE": 1.0, "ωB97M-V on a cluster": -2.3}, "spread_in_decades": 4.1}, {"celsius": 400, "log10_per_second": {"r²SCAN+rVV10": 2.3, "CCSD(T) on a cluster": 1.2, "HSE06-D3(BJ)": 1.4, "rev-vdW-DF2": 3.5, "RPBE": 2.9, "ωB97M-V on a cluster": 0.1}, "spread_in_decades": 3.4}, {"celsius": 500, "log10_per_second": {"r²SCAN+rVV10": 3.7, "CCSD(T) on a cluster": 2.8, "HSE06-D3(BJ)": 3.0, "rev-vdW-DF2": 4.8, "RPBE": 4.3, "ωB97M-V on a cluster": 1.8}, "spread_in_decades": 3.0}]}]}, "states": {"about": "All of these are r²SCAN+rVV10's, unless a key names another method. An atom's number is its place in the cell, and a bonded neighbour is any atom within about 1.3 times the sum of the covalent radii, which at a saddle can be a mere contact. Energies count from the surface before the step, with any arriving gas far away. An imaginary wavenumber is from DFT's curvature along a direction that the optimiser's model gave, so its size is a lower limit. Stiff vibrations are the harmonic ones above 1300 cm⁻¹, of the atoms around the reacting bonds alone. Bader's charges are left out where their basins were doubtful, and on a slab with covalent bonds between like atoms, where their signs can mislead. Löwdin's are on another scale, and are too positive by the electrons that their orbitals miss, as their mean shows. A slab's gap and edges are those of the whole thin slab at its k-points, surface states and underside included, so they aren't the material's own. Those points omit Γ, so they can overstate even the slab's gap, and serve only to compare states. Where a molecule has no bound empty level, its LUMO is a state of its box. The dipole is the whole cell's, and is positive where its positive end is on top.", "in_order": [{"state": "the surface before the step", "is": "a minimum", "energy_eV": 0.0, "lengths_Å": {"H161–H160": 2.79, "Sn159–H161": 1.72, "Sn159–H160": 1.72}, "stiff_vibrations_per_cm": [1831, 1857], "bonded_neighbours_Å": {"Sn159": "H160 1.72, H161 1.72, Ge15 2.70, Ge11 2.70", "H160": "Sn159 1.72", "H161": "Sn159 1.72"}, "loewdin_charges_e": {"Sn159": 0.47, "H160": -0.1, "H161": -0.09, "mean of all atoms": 0.03}, "gap_eV": {"r²SCAN+rVV10": 1.61, "HSE06-D3(BJ)": 1.99}, "band_edges_from_the_vacuum_eV": {"r²SCAN+rVV10": {"highest_filled": -5.1, "lowest_empty": -3.48}, "HSE06-D3(BJ)": {"highest_filled": -5.26, "lowest_empty": -3.27}}, "dipole_e_Å": 0.22}, {"state": "the path's start", "is": "a minimum", "energy_eV": 0.0, "lengths_Å": {"H161–H160": 2.79, "Sn159–H161": 1.72, "Sn159–H160": 1.72}}, {"state": "the saddle", "is": "a saddle", "energy_eV": 1.56, "lengths_Å": {"H161–H160": 1.38, "Sn159–H161": 1.78, "Sn159–H160": 1.91}, "angles_deg": {"Sn159–H161–H160": 73, "Sn159–H160–H161": 63}, "imaginary_wavenumber_per_cm": 1251, "stiff_vibrations_per_cm": [1322, 1637], "bonded_neighbours_Å": {"Sn159": "H161 1.78, H160 1.91, Ge11 2.77, Ge15 2.77", "H160": "Sn159 1.91", "H161": "Sn159 1.78"}, "loewdin_charges_e": {"Sn159": 0.19, "H160": -0.02, "H161": 0.02, "mean of all atoms": 0.03}, "gap_eV": {"r²SCAN+rVV10": 1.31, "HSE06-D3(BJ)": 1.67}, "dipole_e_Å": 0.2}, {"state": "the path's end", "is": "a minimum", "energy_eV": 0.41, "lengths_Å": {"H161–H160": 0.76, "Sn159–H161": 2.53, "Sn159–H160": 2.59}, "stiff_vibrations_per_cm": [4180], "bonded_neighbours_Å": {"Sn159": "Ge11 2.78, Ge15 2.78", "H160": "H161 0.76", "H161": "H160 0.76"}, "loewdin_charges_e": {"Sn159": 0.34, "H160": 0.06, "H161": 0.07, "mean of all atoms": 0.03}, "gap_eV": {"r²SCAN+rVV10": 1.08, "HSE06-D3(BJ)": 1.45}, "dipole_e_Å": 0.4}, {"state": "the surface after the step", "is": "a minimum", "bonded_neighbours_Å": {"Sn159": "Ge15 2.71, Ge11 2.71, Ge27 2.85"}, "loewdin_charges_e": {"Sn159": 0.27, "mean of all atoms": 0.03}, "gap_eV": {"r²SCAN+rVV10": 1.32, "HSE06-D3(BJ)": 1.65}, "band_edges_from_the_vacuum_eV": {"r²SCAN+rVV10": {"highest_filled": -4.95, "lowest_empty": -3.63}, "HSE06-D3(BJ)": {"highest_filled": -5.08, "lowest_empty": -3.43}}, "dipole_e_Å": 0.25}, {"state": "the leaving gas", "is": "a molecule of H₂", "lengths_Å": {"H161–H160": 0.74}, "stiff_vibrations_per_cm": [4430], "bonded_neighbours_Å": {"H160": "H161 0.74", "H161": "H160 0.74"}, "loewdin_charges_e": {"H160": 0.04, "H161": 0.04, "mean of all atoms": 0.04}, "homo_lumo_gap_eV": {"r²SCAN+rVV10": 10.91, "HSE06-D3(BJ)": 11.49}}]}, "structures": {"about": "Positions in Å of the reacting groups and the atoms that hold them, with the vacuum along +z. The slab is periodic in its plane, so two bonded atoms may be printed a cell apart. The minima and saddles are r²SCAN+rVV10's.", "the path's start": "Ge11 8.73 8.18 15.36; Ge15 8.73 11.82 15.36; Sn159 7.93 10.00 17.18; H160 6.21 10.00 17.24; H161 8.53 10.00 18.79", "the saddle": "Ge11 8.70 8.17 15.33; Ge15 8.70 11.83 15.33; Sn159 8.14 10.00 17.33; H160 6.40 9.99 16.53; H161 6.45 10.00 17.91", "the path's end": "Ge11 8.71 8.18 15.42; Ge15 8.70 11.82 15.42; Sn159 8.29 10.00 17.48; H160 5.90 9.97 16.48; H161 5.77 9.98 17.23"}, "notes_on_the_results": {"doubts": ["The products apart lie below the path's end, so the surface or the molecule has rearranged, and the desorption energy is no plain binding energy."]}, "run_times": ["relaxations with the learned potential PET-MAD and D3(BJ) (161 atoms): 42 s on 8 vCPUs (AMD EPYC).", "search for the step's paths with the learned potential PET-MAD and D3(BJ) (161 atoms): 2,612 s on 16 vCPUs (AMD EPYC).", "r²SCAN+rVV10 relaxation in our DFT code, with the learned potential PET-MAD choosing the steps, 2 runs (159 to 161 atoms): 147 to 229 s each on 16 vCPUs (AMD EPYC, Intel Xeon).", "r²SCAN+rVV10 single point in our DFT code, with a search for lower electronic states, 6 runs (159 to 161 atoms): 288 to 1,236 s each on 16 vCPUs (AMD EPYC, Intel Xeon).", "r²SCAN+rVV10 search for saddles and their ends in our DFT code, with the learned potential PET-MAD choosing the steps (161 atoms): 1,827 s on 16 vCPUs (Intel Xeon).", "r²SCAN+rVV10 relaxation of a molecule in our DFT code, with the learned potential PET-MAD choosing the steps (2 atoms): 17 s on 8 vCPUs (Intel Xeon).", "r²SCAN+rVV10 single point of a molecule in our DFT code, with a search for lower electronic states (2 atoms): 28 s on 8 vCPUs (AMD EPYC 9755).", "rev-vdW-DF2 single point of a molecule in our DFT code, with a search for lower electronic states (2 atoms): 13 s on 8 vCPUs (AMD EPYC 9755).", "RPBE single point of a molecule in our DFT code, with a search for lower electronic states (2 atoms): 8 s on 8 vCPUs (AMD EPYC 9755).", "HSE06-D3(BJ) single point of a molecule in our DFT code, with a search for lower electronic states (2 atoms): 11 s on 8 vCPUs (AMD EPYC 9755).", "rev-vdW-DF2 single point in our DFT code, with a search for lower electronic states (161 atoms): 175 s on 16 vCPUs (AMD EPYC).", "RPBE single point in our DFT code, with a search for lower electronic states (161 atoms): 148 s on 16 vCPUs (AMD EPYC).", "HSE06-D3(BJ) single point in our DFT code, with a search for lower electronic states (161 atoms): 40 s on one H100.", "rev-vdW-DF2 single points on 3 structures in our DFT code, with a search for lower electronic states (161 atoms): 910 s on 16 vCPUs (AMD EPYC 9755).", "RPBE single points on 3 structures in our DFT code, with a search for lower electronic states (161 atoms): 520 s on 16 vCPUs (AMD EPYC).", "HSE06-D3(BJ) single points on 3 structures in our DFT code, with a search for lower electronic states (161 atoms): 142 s on one H100.", "r²SCAN+rVV10 force constants by finite differences in our DFT code, 4 runs (159 to 161 atoms): 548 to 1,435 s each on 16 vCPUs (AMD EPYC, Intel Xeon).", "r²SCAN+rVV10 force constants by finite differences in our DFT code (2 atoms): 39 s on 8 vCPUs (AMD EPYC 9755).", "single points of a molecule or a capped cluster in HSE06-D3(BJ), ωB97M-V, r²SCAN+rVV10, in a triple-zeta basis, in our DFT code, 5 runs (2 to 18 atoms): 2 to 36 s each on 8 vCPUs (AMD EPYC, AMD EPYC 9755).", "CCSD(T) of a molecule or a capped cluster in a triple-zeta basis, with MP2 in a quadruple-zeta one, in our DFT code, 4 runs (16 to 18 atoms): 58 to 108 s each on 32 vCPUs (AMD EPYC).", "CCSD(T) of a molecule or a capped cluster in a triple-zeta basis, with MP2 in a quadruple-zeta one, in our DFT code (2 atoms): 3 s on 8 vCPUs (AMD EPYC 9755)."]}